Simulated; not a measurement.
{"formula": "HgAuI3", "space_group": "P-1", "property": "Mössbauer parameters", "of": {"nucleus": "197Au"}, "method": {"name": "r²SCAN+rVV10", "program": "dft", "known_error": "Those of linear gold(I) were 11 to 38% too small, and those of square-planar gold(III) up to 1.9 mm/s off, most of all where the measured one is near zero."}, "notes": ["Spin–orbit coupling is left out, which can move the gradients at and beside Hg, Au and I. In our tests it moved some heavy elements' by next to nothing, and Bi's in Bi₂Se₃ by over half.", "The remaining notes are on the crystal's structure and ground state.", "In our tests on compounds of Rh, Ir, Pd, Pt or Au with oxygen or a halogen, the gap in r²SCAN+rVV10 was typically 30 to 50% narrower than HSE06's, which may itself be too wide.", "With spin–orbit coupling a gap in r²SCAN+rVV10 is usually too narrow, so it needn't be nearer the real one than the gap without."], "caution": "The crystal's structure or ground state is in some doubt; see the notes after the results.", "structure": {"cell": {"a": 4.386, "b": 8.127, "c": 10.731, "alpha": 77.29, "beta": 87.58, "gamma": 80.29}, "sites": [["Hg", "2i", 0.3165, 0.3115, 0.3335], ["Au", "2i", 0.2671, 0.7536, -0.0007], ["I", "2i", 0.0539, 0.409, 0.8229], ["I", "2i", 0.2153, 0.7455, 0.4908], ["I", "2i", 0.4526, 0.0616, 0.1801]], "relaxed_in": "r²SCAN+rVV10", "starting_structure": "a calculated one from the Alexandria database"}, "values": {"sites": {"Au": {"isomer_shift_mm_per_s": null, "quadrupole_splitting_mm_per_s": -3.86, "Vzz_1e21_V_per_m2": -36.2, "asymmetry": 0.16, "Vzz_axis": "towards a neighbouring I"}}}, "ground_state": {"method": "r²SCAN+rVV10", "program": "dft", "energy_above_hull_meV_per_atom": 47, "magnetic_order": "none"}, "notes_on_the_results": {"notes": ["The parameters are for atoms at rest. Velocities are for the γ ray of 77.3 keV. The splitting has the sign of eQVzz, for the ground level's tabulated quadrupole moment Q of +547 mb (Stone, IAEA, INDC(NDS)-0833, 2021).", "At Au the isomer shift comes out as +0.40 mm/s.", "By Löwdin's projections in the DFT code, Au's d orbitals hold 9.80 electrons, and dxy + dx²−y² − (dxz + dyz)/2 − dz² is +0.16, with z along the axis of Vzz. These counts move charge from anions to cations, so they compare only between sites with like neighbours, and to about 0.03 electron. A positive imbalance makes Vzz more positive, but uneven p orbitals, which aren't counted, often outweigh it.", "The isomer shift is against a source in Pt, from the density at the nucleus by a straight line that is fitted to the measured shifts of 12 sites. It misses those by nearly a fifth of their range, so the shift isn't given as a value.", "The remaining notes are on the crystal's structure and ground state.", "The crystal's relaxation moved far from the starting structure."]}, "run_times": {"this_property": ["r²SCAN+rVV10 single point with electric field gradients (10 atoms, 112 k-points): 81 s on 4 vCPUs (Intel Xeon).", "r²SCAN+rVV10 single point (10 atoms, 112 k-points): 10 s on 16 vCPUs (AMD EPYC).", "Together these used 8.1 vCPU-minutes."]}}